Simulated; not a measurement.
{"formula": "ScSbO4", "space_group": "Cmmm", "property": "electric field gradients and quadrupole couplings", "method": {"name": "r²SCAN", "program": "dft", "known_error": "In our tests on 74 crystals, 83 quadrupole couplings of various elements lay typically 10% from the measured ones, and within 25% four times in five, though small ones can be far off."}, "notes": ["The gradients are for atoms at rest. Vzz is the tensor's principal value of largest size. A coupling is the size of eQVzz/h, for the isotope's tabulated quadrupole moment Q (Stone, IAEA, INDC(NDS)-0833, 2021). A site's number counts its element's sites in the structure's order.", "Spin–orbit coupling is left out, which can move the gradients at and beside Sb. In our tests it moved some heavy elements' by next to nothing, and Bi's in Bi₂Se₃ by over half.", "The remaining notes are on the crystal's structure and ground state.", "The gap in r²SCAN is typically 20 to 30% too narrow, by our tests."], "caution": "Some of these results are doubtful; see the notes after them.", "values": {"sites": {"Sc": {"Vzz_1e21_V_per_m2": 2.82, "asymmetry": 0.59, "isotope": "45Sc", "quadrupole_coupling_size_MHz": 15.0, "highest_NQR_line_MHz": 3.1}, "Sb": {"Vzz_1e21_V_per_m2": 12.2, "asymmetry": 0.93, "Vzz_axis": "along b", "isotope": "121Sb", "quadrupole_coupling_size_MHz": 161, "highest_NQR_line_MHz": 43.0}, "O1": {"Vzz_1e21_V_per_m2": 9.53, "asymmetry": 0.11, "isotope": "17O", "quadrupole_coupling_size_MHz": 5.9, "highest_NQR_line_MHz": 1.77}, "O2": {"Vzz_1e21_V_per_m2": -10.8, "asymmetry": 0.77, "isotope": "17O", "quadrupole_coupling_size_MHz": 6.7, "highest_NQR_line_MHz": 1.84}}}, "structure": {"cell": {"a": 6.598, "b": 6.88, "c": 3.136}, "sites": [["Sc", "2a", 0, 0, 0], ["Sb", "2c", 0.5, 0, 0.5], ["O", "4h", 0.205, 0, 0.5], ["O", "4i", 0, 0.3129, 0]], "relaxed_in": "r²SCAN", "starting_structure": "a calculated one, made by putting other elements into a structure from the Materials Project or the Crystallography Open Database and relaxing it with the learned potential PET-OMat"}, "ground_state": {"method": "r²SCAN", "program": "dft", "energy_above_hull_meV_per_atom": 0, "magnetic_order": "none"}, "notes_on_the_results": {"notes": ["By Löwdin's projections, Sb's p orbital along the axis of Vzz holds 0.57 electrons, and the two across it 0.59 each on average. These counts move charge from anions to cations, so they compare only between sites with like neighbours, and to about 0.03 electron. In our tests an imbalance of under 0.2 electron followed the gradient poorly.", "Where the asymmetry is near 1, Vzz's sign and axis say little."]}, "run_times": {"this_property": ["r²SCAN single point with electric field gradients (6 atoms, 512 k-points): 6 s on 4 vCPUs (AMD EPYC).", "r²SCAN single point (6 atoms, 512 k-points): 6 s on 4 vCPUs (AMD EPYC).", "Together these used 48 vCPU-seconds."]}}